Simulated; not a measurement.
{"formula": "Ag3Zn7", "space_group": "C2/m", "property": "plasma frequency and Fermi velocity", "method": {"name": "r²SCAN", "program": "The DFT code and BoltzTraP2 26.3.1", "known_error": "In our tests on 28 metals, its plasma frequencies missed the measured ones by 13% in the median and were mostly too high, most of all in the magnets Fe and FeSn, at 1.7 and 2.6 times the measured."}, "notes": ["BoltzTraP2 interpolated the bands from 8696 irreducible k-points. The sums over the Fermi surface are at 300 K, without spin–orbit coupling. The plasma frequency is Drude's, unscreened. All electrons are taken to have one mean free path λ, which isn't calculated. Correlations that make electrons heavier are left out."], "structure": {"cell": {"a": 14.157, "b": 3.914, "c": 5.521, "beta": 102.55}, "sites": [["Ag", "2a", 0, 0, 0], ["Ag", "4i", 0.1963, 0, 0.604], ["Zn", "2c", 0, 0, 0.5], ["Zn", "4i", 0.2007, 0, 0.1], ["Zn", "4i", 0.3992, 0, 0.1976], ["Zn", "4i", 0.4008, 0, 0.6984]], "relaxed_in": "r²SCAN", "starting_structure": "a calculated one from the Alexandria database"}, "values": {"plasma_frequency_eV": 8.69, "rms_fermi_velocity_1e5_m_per_s": 13.9, "resistivity_times_mean_free_path_1e-16_ohm_m2": 9.44, "lowest_plasma_frequency_eV": 8.31, "highest_plasma_frequency_eV": 8.91, "resistivity_times_mean_free_path_along_best_axis_1e-16_ohm_m2": 9.11, "resistivity_times_mean_free_path_along_worst_axis_1e-16_ohm_m2": 10.1}, "ground_state": {"method": "r²SCAN", "program": "dft", "energy_above_hull_meV_per_atom": 39, "magnetic_order": "none"}, "notes_on_the_results": {"notes": ["The plasma frequency is 8.91 eV along b, 8.83 normal to the ab plane and 8.31 along a, with a root mean square of 8.69. On their own k-mesh, these sums have 0.22 states per eV and atom at the Fermi level.", "The resistivity times λ is 9.11 × 10⁻¹⁶ Ω m² normal to the ab plane, 9.17 along b and 10.1 along a, with a harmonic mean of 9.44."]}, "run_times": {"this_property": ["r²SCAN single point with band energies, 17 runs (10 atoms, 336 k-points): from 12 s (bands at 403 k-points) to 27 s (bands at 1,242 k-points) on 16 vCPUs (AMD EPYC), summing to 5.9 min.", "BoltzTraP2, band interpolation and Boltzmann transport, 4 runs (10 atoms, 6 bands): from 10 s (164 irreducible k-points) to 59 s (3,087 irreducible k-points) on 4 vCPUs (AMD EPYC), summing to 93 s.", "BoltzTraP2, band interpolation and Boltzmann transport (10 atoms, 6 bands, 8,696 irreducible k-points): 3.8 min on 32 vCPUs (AMD EPYC).", "Together these used 3.7 vCPU-hours."]}}